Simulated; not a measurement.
{"formula": "YCo3", "space_group": "R-3m", "property": "magnetic moments under pressure", "method": {"name": "r²SCAN, from cells of slightly less and more volume with the shape and atoms relaxed, at 0 K", "program": "dft", "known_error": "In our tests of r²SCAN on three strongly magnetic metals, the net moment's fall with pressure was within 12% of the measured one in two of them, but three times too small in YFe₂, and in 29 crystals whose d ln m/d ln V was 1 or more, another meta-GGA found no magnetic order in half, and typically differed by a factor of two in the rest."}, "notes": ["The remaining notes are on the crystal's structure and ground state.", "r²SCAN puts the magnetic metals Cr, Fe and Co too low in energy beside many of their compounds, so one that has been made can seem unstable, most of all where that element is among its competing phases.", "r²SCAN can give a metal moments that are too large, or that the real one lacks, and can choose the wrong order."], "caution": "Some of these results are doubtful; see the notes after them.", "structure": {"cell": {"a": 5.036, "c": 24.078}, "sites": [["Y", "3a", 0, 0, 0], ["Y", "6c", 0, 0, 0.142], ["Co", "3b", 0, 0, 0.5], ["Co", "6c", 0, 0, 0.3276], ["Co", "18h", 0.1737, 0.8263, 0.2531]], "relaxed_in": "r²SCAN", "starting_structure": "a measured one from the Crystallography Open Database"}, "values": {"log_moment_slope_with_log_volume": 0.91, "hydrostatic_bulk_modulus_GPa": 121}, "ground_state": {"method": "r²SCAN", "program": "dft", "energy_above_hull_meV_per_atom": 42, "magnetic_order": "ferromagnetic"}, "notes_on_the_results": {"notes": ["With 2% less and more volume (steps of 0.02 in ln V), and the shape and atoms relaxed, in the same magnetic order, the pressure changes by +2.50 and −2.33 GPa, which is a bulk modulus of 121 GPa. Each 1% of volume changes a by 0.36% and c by 0.27%.", "The integral of the spin density's size, which is 1.57 μB per atom, changes by −1.88% when squeezed and by +1.77% when stretched, so d ln m/d ln V is 0.91. The net moment changes by −0.059 and +0.053 μB per formula unit.", "Its elastic constants didn't settle whether the structure is mechanically stable, and these results are for it with its symmetry kept."]}, "run_times": {"this_property": ["r²SCAN relaxation in a fixed cell, 7 runs (12 atoms, 500 k-points, spin-polarised): from 20 s (2 steps) to 51 s (4 steps) on 16 vCPUs, summing to 3.8 min."]}}